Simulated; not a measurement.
{"series": "Monolayers with Cl on the site of an anion", "what_changes": "the host", "about": "These values are gathered from the members' own records, and the series may have further members that aren't given here. A pair of members is compared in the methods that have both. The methods disagree on it if two put it in opposite orders, each by more than any stated margin, and it's otherwise too close to tell if one is within that margin. Signs are counted likewise. A percentage is null where the mean size is within the margin. Agreement between methods doesn't show that they're right.", "quantities": [{"quantity": "the neutral defect's formation energy, with every element from its own phase, in eV", "methods_and_checks": ["Plane-wave DFT, of single defects or pairs in free-standing monolayers, in cells of 72 to 252 sites at Γ, with no spin–orbit coupling. Each charge's lowest shape and spin was searched for, and charged cells are corrected to a lone defect. HSE06, r²SCAN+rVV10 and rev-vdW-DF2 are relaxed on their own lattices. The screened hybrid, whose exact exchange follows the sheet's screening, is a single point on HSE06's structure. X_Y is X on a site of Y, v a vacancy, ad an adatom and i an interstitial. The levels missed their lab check, by about 15% of the gap against 12 that were measured on substrates, and ordered those no better than chance. HSE06's type of doping was right in 24 of 26 cases. No formation energy was checked against a measurement."], "members": [{"member": "Cl_S in MoS₂", "HSE06": 1.31, "r²SCAN+rVV10": 1.0, "rev-vdW-DF2": 1.14}, {"member": "Cl_S in WS₂", "HSE06": 1.82, "r²SCAN+rVV10": 1.49, "rev-vdW-DF2": 1.55}, {"member": "Cl_Se in WSe₂", "HSE06": 1.49, "r²SCAN+rVV10": 1.1, "rev-vdW-DF2": 1.1}, {"member": "Cl_Se in MoSe₂", "HSE06": 1.04, "r²SCAN+rVV10": 0.68, "rev-vdW-DF2": 0.76}, {"member": "Cl_N in h-BN", "note": "The defect bends or strains the whole cell, so its energies depend on the cell's size, and a substrate would change them.", "HSE06": 4.73, "r²SCAN+rVV10": 4.6, "rev-vdW-DF2": 4.46}, {"member": "Cl_Se in InSe", "note": "A carrier spreads over the cell, so this value depends on the cell's size. In r²SCAN+rVV10 it moves by +0.26 eV from Γ to the zone's boundary.", "HSE06": 0.82, "r²SCAN+rVV10": 0.53, "rev-vdW-DF2": 0.03}, {"member": "Cl_S in HfS₂", "note": "A carrier spreads over the cell, so this value depends on the cell's size. In r²SCAN+rVV10 it moves by +0.09 eV from Γ to the zone's boundary.", "HSE06": 0.18, "r²SCAN+rVV10": -0.23, "rev-vdW-DF2": -0.35}, {"member": "Cl_S in ZrS₂", "note": "A carrier spreads over the cell, so this value depends on the cell's size. In r²SCAN+rVV10 it moves by +0.09 eV from Γ to the zone's boundary.", "HSE06": -0.12, "r²SCAN+rVV10": -0.52}, {"member": "Cl_Se in HfSe₂", "note": "A carrier spreads over the cell, so this value depends on the cell's size. In r²SCAN+rVV10 it moves by +0.12 eV from Γ to the zone's boundary.", "HSE06": -0.13, "r²SCAN+rVV10": -0.57, "rev-vdW-DF2": -0.75}, {"member": "Cl_Se in ZrSe₂", "note": "A carrier spreads over the cell, so this value depends on the cell's size. In r²SCAN+rVV10 it moves by +0.12 eV from Γ to the zone's boundary.", "HSE06": -0.42, "r²SCAN+rVV10": -0.85, "rev-vdW-DF2": -1.0}, {"member": "Cl_Se in PtSe₂"}, {"member": "Cl_S in PtS₂", "HSE06": 0.67, "r²SCAN+rVV10": 0.42, "rev-vdW-DF2": 0.51}, {"member": "Cl_S in SnS₂", "note": "A carrier spreads over the cell, so this value depends on the cell's size. In r²SCAN+rVV10 it moves by +0.18 eV from Γ to the zone's boundary.", "HSE06": 0.08, "r²SCAN+rVV10": -0.31, "rev-vdW-DF2": -0.55}, {"member": "Cl_Se in SnSe₂", "note": "A carrier spreads over the cell, so this value depends on the cell's size. In r²SCAN+rVV10 it moves by +0.20 eV from Γ to the zone's boundary.", "HSE06": -0.5, "r²SCAN+rVV10": -0.88, "rev-vdW-DF2": -1.11}, {"member": "Cl_Se in GaSe", "HSE06": 1.12, "r²SCAN+rVV10": 0.84, "rev-vdW-DF2": 0.68}, {"member": "Cl_S in GaS", "HSE06": 1.4, "r²SCAN+rVV10": 1.16, "rev-vdW-DF2": 1.06}, {"member": "Cl_Te in GaTe", "HSE06": 0.54, "r²SCAN+rVV10": 0.23, "rev-vdW-DF2": 0.09}, {"member": "Cl_N in MoSi₂N₄", "HSE06": 3.74, "r²SCAN+rVV10": 3.69, "rev-vdW-DF2": 3.31}, {"member": "Cl_N(inner) in MoSi₂N₄", "HSE06": 4.07, "r²SCAN+rVV10": 3.89, "rev-vdW-DF2": 3.4}, {"member": "Cl_O in SnO", "note": "At the charge 0 the same atoms were 0.4 eV lower as another defect, in HSE06, which isn't counted.", "HSE06": 2.72, "r²SCAN+rVV10": 2.89, "rev-vdW-DF2": 2.7}, {"member": "Cl_S in SnS", "note": "The defect overlaps its images, so this value depends on the cell's size. In r²SCAN+rVV10 it moves by +0.23 eV from Γ to the zone's boundary. In r²SCAN+rVV10 and rev-vdW-DF2 a carrier spreads over the cell, unlike in HSE06. At the charge 0, r²SCAN+rVV10 has another shape or spin than HSE06, and rev-vdW-DF2 starts from that.", "HSE06": 0.62, "r²SCAN+rVV10": 0.41, "rev-vdW-DF2": 0.2}, {"member": "Cl_Se in SnSe", "note": "A carrier spreads over the cell, so this value depends on the cell's size. In r²SCAN+rVV10 it moves by +0.22 eV from Γ to the zone's boundary.", "HSE06": 0.43, "r²SCAN+rVV10": 0.14, "rev-vdW-DF2": -0.13}, {"member": "Cl_S in GeS", "note": "At the charge 0 the same atoms were 0.1 eV lower as another defect, in HSE06, which isn't counted.", "HSE06": 0.71, "r²SCAN+rVV10": 0.55, "rev-vdW-DF2": 0.53}, {"member": "Cl_S in MoSSe", "HSE06": 1.22, "r²SCAN+rVV10": 0.92, "rev-vdW-DF2": 1.05}, {"member": "Cl_Se in MoSSe", "HSE06": 1.03, "r²SCAN+rVV10": 0.66, "rev-vdW-DF2": 0.74}, {"member": "Cl_S in WSSe", "HSE06": 1.79, "r²SCAN+rVV10": 1.47, "rev-vdW-DF2": 1.5}, {"member": "Cl_Se in WSSe", "HSE06": 1.44, "r²SCAN+rVV10": 1.04, "rev-vdW-DF2": 1.05}, {"member": "Cl_Te in WTe₂", "note": "The defect overlaps its images, so this value depends on the cell's size. In r²SCAN+rVV10 it moves by +0.20 eV from Γ to the zone's boundary. In r²SCAN+rVV10 and rev-vdW-DF2 a carrier spreads over the cell, unlike in HSE06.", "HSE06": 0.7, "r²SCAN+rVV10": 0.26, "rev-vdW-DF2": 0.26}, {"member": "Cl_S in PdS₂", "HSE06": 0.74, "r²SCAN+rVV10": 0.35, "rev-vdW-DF2": 0.43}, {"member": "Cl_N in ZrNCl", "note": "The defect overlaps its images, so this value depends on the cell's size. In r²SCAN+rVV10 it moves by +0.40 eV from Γ to the zone's boundary. In r²SCAN+rVV10 and rev-vdW-DF2 a carrier spreads over the cell, unlike in HSE06. At the charge 0 the same atoms were 0.2 eV lower as another defect, in HSE06, which isn't counted.", "HSE06": 3.78, "r²SCAN+rVV10": 3.48, "rev-vdW-DF2": 3.18}, {"member": "Cl_S in TiS₃", "note": "In rev-vdW-DF2 a carrier spreads over the cell, unlike in HSE06. At the charge 0, r²SCAN+rVV10 has another shape or spin than HSE06, and rev-vdW-DF2 starts from that.", "HSE06": 0.41, "r²SCAN+rVV10": 0.18, "rev-vdW-DF2": 0.0}, {"member": "Cl_S(inner) in TiS₃", "note": "The defect overlaps its images, so this value depends on the cell's size. In r²SCAN+rVV10 it moves by +0.22 eV from Γ to the zone's boundary. In r²SCAN+rVV10 and rev-vdW-DF2 a carrier spreads over the cell, unlike in HSE06.", "HSE06": -0.04, "r²SCAN+rVV10": -0.58, "rev-vdW-DF2": -0.56}, {"member": "Cl_O in BiOCl", "note": "At the charge 0 the same atoms were 0.1 eV lower as another defect, in r²SCAN+rVV10, which isn't counted.", "HSE06": 3.3, "r²SCAN+rVV10": 3.76, "rev-vdW-DF2": 3.76}]}, {"quantity": "the (+1/0) level, in eV above the middle of each method's own gap", "methods_and_checks": ["Plane-wave DFT, of single defects or pairs in free-standing monolayers, in cells of 72 to 252 sites at Γ, with no spin–orbit coupling. Each charge's lowest shape and spin was searched for, and charged cells are corrected to a lone defect. HSE06, r²SCAN+rVV10 and rev-vdW-DF2 are relaxed on their own lattices. The screened hybrid, whose exact exchange follows the sheet's screening, is a single point on HSE06's structure. X_Y is X on a site of Y, v a vacancy, ad an adatom and i an interstitial. The levels missed their lab check, by about 15% of the gap against 12 that were measured on substrates, and ordered those no better than chance. HSE06's type of doping was right in 24 of 26 cases. No formation energy was checked against a measurement."], "members": [{"member": "Cl_S in MoS₂", "note": "HSE06's gap is 2.22 eV.", "HSE06": 0.27, "screened hybrid": 0.29, "r²SCAN+rVV10": 0.27, "rev-vdW-DF2": 0.29}, {"member": "Cl_S in WS₂", "note": "HSE06's gap is 2.36 eV.", "HSE06": 0.33, "screened hybrid": 0.33, "rev-vdW-DF2": 0.29}, {"member": "Cl_Se in WSe₂", "note": "HSE06's gap is 2.08 eV.", "screened hybrid": 0.31, "r²SCAN+rVV10": 0.31, "rev-vdW-DF2": 0.29}, {"member": "Cl_Se in MoSe₂", "note": "HSE06's gap is 1.98 eV.", "HSE06": 0.21, "screened hybrid": 0.26, "r²SCAN+rVV10": 0.25, "rev-vdW-DF2": 0.27}, {"member": "Cl_N in h-BN", "note": "HSE06's gap is 5.67 eV. At the charge +1, r²SCAN+rVV10 has another shape or spin than HSE06, and rev-vdW-DF2 starts from that.", "HSE06": -2.74, "screened hybrid": -2.43, "r²SCAN+rVV10": -2.87, "rev-vdW-DF2": -2.73}, {"member": "Cl_Se in InSe", "note": "HSE06's gap is 2.27 eV. A carrier spreads over the cell, so this is a shallow, band-like level whose depth is mostly set by the cell's size, above all in the screened hybrid. In r²SCAN+rVV10 it moves by +0.25 eV from Γ to the zone's boundary. In the screened hybrid the charge 0 is never the lowest (negative U).", "HSE06": 0.73, "screened hybrid": 0.82, "r²SCAN+rVV10": 0.64, "rev-vdW-DF2": 0.36}, {"member": "Cl_S in HfS₂", "note": "HSE06's gap is 2.18 eV. A carrier spreads over the cell, so this is a shallow, band-like level whose depth is mostly set by the cell's size, above all in the screened hybrid. In r²SCAN+rVV10 it moves by +0.07 eV from Γ to the zone's boundary.", "HSE06": 0.82, "screened hybrid": 0.85, "r²SCAN+rVV10": 0.58, "rev-vdW-DF2": 0.39}, {"member": "Cl_S in ZrS₂", "note": "HSE06's gap is 2.05 eV. A carrier spreads over the cell, so this is a shallow, band-like level whose depth is mostly set by the cell's size, above all in the screened hybrid. In r²SCAN+rVV10 it moves by +0.07 eV from Γ to the zone's boundary.", "HSE06": 0.78, "screened hybrid": 0.78, "r²SCAN+rVV10": 0.56, "rev-vdW-DF2": 0.37}, {"member": "Cl_Se in HfSe₂", "note": "HSE06's gap is 1.36 eV. A carrier spreads over the cell, so this is a shallow, band-like level whose depth is mostly set by the cell's size, above all in the screened hybrid. In r²SCAN+rVV10 it moves by +0.06 eV from Γ to the zone's boundary.", "HSE06": 0.45, "screened hybrid": 0.46, "r²SCAN+rVV10": 0.28, "rev-vdW-DF2": 0.1}, {"member": "Cl_Se in ZrSe₂", "note": "HSE06's gap is 1.21 eV. A carrier spreads over the cell, so this is a shallow, band-like level whose depth is mostly set by the cell's size, above all in the screened hybrid. In r²SCAN+rVV10 it moves by +0.06 eV from Γ to the zone's boundary.", "HSE06": 0.41, "screened hybrid": 0.39, "r²SCAN+rVV10": 0.26, "rev-vdW-DF2": 0.07}, {"member": "Cl_Se in PtSe₂", "note": "HSE06's gap is 1.98 eV.", "HSE06": -0.1, "screened hybrid": -0.05, "r²SCAN+rVV10": -0.06, "rev-vdW-DF2": -0.02}, {"member": "Cl_S in PtS₂", "note": "HSE06's gap is 2.69 eV.", "HSE06": -0.01, "screened hybrid": -0.02, "r²SCAN+rVV10": -0.01, "rev-vdW-DF2": 0.02}, {"member": "Cl_S in SnS₂", "note": "HSE06's gap is 2.52 eV. A carrier spreads over the cell, so this is a shallow, band-like level whose depth is mostly set by the cell's size, above all in the screened hybrid. In r²SCAN+rVV10 it moves by +0.17 eV from Γ to the zone's boundary.", "HSE06": 0.83, "screened hybrid": 0.9, "r²SCAN+rVV10": 0.58, "rev-vdW-DF2": 0.36}, {"member": "Cl_Se in SnSe₂", "note": "HSE06's gap is 1.52 eV. A carrier spreads over the cell, so this is a shallow, band-like level whose depth is mostly set by the cell's size, above all in the screened hybrid. In r²SCAN+rVV10 it moves by +0.17 eV from Γ to the zone's boundary.", "HSE06": 0.39, "screened hybrid": 0.43, "r²SCAN+rVV10": 0.22, "rev-vdW-DF2": 0.03}, {"member": "Cl_Se in GaSe", "note": "HSE06's gap is 2.85 eV.", "HSE06": 0.46, "screened hybrid": 0.42, "rev-vdW-DF2": 0.52}, {"member": "Cl_S in GaS", "note": "HSE06's gap is 3.24 eV.", "HSE06": 0.55, "screened hybrid": 0.52, "r²SCAN+rVV10": 0.44, "rev-vdW-DF2": 0.47}, {"member": "Cl_Te in GaTe", "note": "HSE06's gap is 2.17 eV.", "HSE06": 0.33, "r²SCAN+rVV10": 0.29, "rev-vdW-DF2": 0.35}, {"member": "Cl_N in MoSi₂N₄", "note": "No such level was found in or near the gap, though a (+2/0) level was."}, {"member": "Cl_N(inner) in MoSi₂N₄", "note": "HSE06's gap is 2.28 eV.", "screened hybrid": -0.24, "r²SCAN+rVV10": -0.38, "rev-vdW-DF2": -0.7}, {"member": "Cl_O in SnO", "note": "HSE06's gap is 3.99 eV. At the charge +1 the same atoms were 0.2 eV lower as another defect, in r²SCAN+rVV10's rough search, which isn't counted. At the charge 0 the same atoms were 0.4 eV lower as another defect, in HSE06, which isn't counted.", "HSE06": 0.21, "screened hybrid": 0.24, "r²SCAN+rVV10": 0.08, "rev-vdW-DF2": 0.18}, {"member": "Cl_S in SnS", "note": "HSE06's gap is 2.23 eV. The defect overlaps its images, so this value depends on the cell's size. In r²SCAN+rVV10 it moves by +0.23 eV from Γ to the zone's boundary. In r²SCAN+rVV10, rev-vdW-DF2 and r²SCAN+rVV10 with spin–orbit coupling a carrier spreads over the cell, unlike in HSE06. At the charge 0, r²SCAN+rVV10 has another shape or spin than HSE06, and rev-vdW-DF2 starts from that. In HSE06 the charge 0 is never the lowest (negative U).", "HSE06": 0.72, "screened hybrid": 0.69, "rev-vdW-DF2": 0.52}, {"member": "Cl_Se in SnSe", "note": "HSE06's gap is 1.60 eV. A carrier spreads over the cell, so this is a shallow, band-like level whose depth is mostly set by the cell's size, above all in the screened hybrid. In r²SCAN+rVV10 it moves by +0.23 eV from Γ to the zone's boundary. In HSE06 the charge 0 is never the lowest (negative U).", "HSE06": 0.52, "screened hybrid": 0.59, "r²SCAN+rVV10": 0.44}, {"member": "Cl_S in GeS", "note": "HSE06's gap is 2.46 eV. At the charge 0 the same atoms were 0.1 eV lower as another defect, in HSE06, which isn't counted.", "HSE06": 0.01, "screened hybrid": -0.01, "r²SCAN+rVV10": -0.03, "rev-vdW-DF2": 0.27}, {"member": "Cl_S in MoSSe", "note": "HSE06's gap is 2.10 eV.", "screened hybrid": 0.34, "r²SCAN+rVV10": 0.31, "rev-vdW-DF2": 0.33}, {"member": "Cl_Se in MoSSe", "note": "HSE06's gap is 2.10 eV.", "HSE06": 0.2, "screened hybrid": 0.23, "r²SCAN+rVV10": 0.21, "rev-vdW-DF2": 0.24}, {"member": "Cl_S in WSSe", "note": "HSE06's gap is 2.24 eV.", "HSE06": 0.4, "screened hybrid": 0.4, "r²SCAN+rVV10": 0.4, "rev-vdW-DF2": 0.35}, {"member": "Cl_Se in WSSe", "note": "HSE06's gap is 2.24 eV.", "HSE06": 0.27, "screened hybrid": 0.28, "r²SCAN+rVV10": 0.27, "rev-vdW-DF2": 0.25}, {"member": "Cl_Te in WTe₂", "note": "HSE06's gap is 1.53 eV. The defect overlaps its images, so this value depends on the cell's size. In r²SCAN+rVV10 it moves by +0.20 eV from Γ to the zone's boundary. In r²SCAN+rVV10, rev-vdW-DF2 and r²SCAN+rVV10 with spin–orbit coupling a carrier spreads over the cell, unlike in HSE06.", "HSE06": 0.24, "screened hybrid": 0.27, "r²SCAN+rVV10": 0.24, "rev-vdW-DF2": 0.22}, {"member": "Cl_S in PdS₂", "note": "HSE06's gap is 2.19 eV. At the charge +1 the carrier is lower when spread over the cell in r²SCAN+rVV10, where a higher state that holds it is counted.", "HSE06": -1.21, "screened hybrid": -1.27, "r²SCAN+rVV10": -1.32, "rev-vdW-DF2": -1.16}, {"member": "Cl_N in ZrNCl", "note": "HSE06's gap is 2.89 eV. The defect overlaps its images, so this value depends on the cell's size. In r²SCAN+rVV10 it moves by +0.25 eV from Γ to the zone's boundary. In r²SCAN+rVV10, rev-vdW-DF2 and r²SCAN+rVV10 with spin–orbit coupling a carrier spreads over the cell, unlike in HSE06. At the charge 0 the same atoms were 0.2 eV lower as another defect, in HSE06, which isn't counted.", "HSE06": 0.94, "screened hybrid": 1.02, "r²SCAN+rVV10": 0.66, "rev-vdW-DF2": 0.52}, {"member": "Cl_S in TiS₃", "note": "HSE06's gap is 1.09 eV. In rev-vdW-DF2 a carrier spreads over the cell, unlike in HSE06. At the charge 0, r²SCAN+rVV10 has another shape or spin than HSE06, and rev-vdW-DF2 starts from that.", "HSE06": 0.01, "screened hybrid": 0.01, "r²SCAN+rVV10": -0.08, "rev-vdW-DF2": -0.26}, {"member": "Cl_S(inner) in TiS₃", "note": "HSE06's gap is 1.09 eV. The defect overlaps its images, so this value depends on the cell's size. In r²SCAN+rVV10 it moves by +0.20 eV from Γ to the zone's boundary. In r²SCAN+rVV10, rev-vdW-DF2 and r²SCAN+rVV10 with spin–orbit coupling a carrier spreads over the cell, unlike in HSE06.", "HSE06": 0.17, "screened hybrid": 0.08, "r²SCAN+rVV10": -0.06, "rev-vdW-DF2": -0.15}, {"member": "Cl_O in BiOCl", "note": "HSE06's gap is 3.77 eV. At the charge 0 the same atoms were 0.1 eV lower as another defect, in r²SCAN+rVV10, which isn't counted.", "HSE06": 1.16, "screened hybrid": 1.21, "r²SCAN+rVV10": 1.17, "rev-vdW-DF2": 1.33}]}, {"quantity": "the (0/-1) level, in eV above the middle of each method's own gap", "methods_and_checks": ["Plane-wave DFT, of single defects or pairs in free-standing monolayers, in cells of 72 to 252 sites at Γ, with no spin–orbit coupling. Each charge's lowest shape and spin was searched for, and charged cells are corrected to a lone defect. HSE06, r²SCAN+rVV10 and rev-vdW-DF2 are relaxed on their own lattices. The screened hybrid, whose exact exchange follows the sheet's screening, is a single point on HSE06's structure. X_Y is X on a site of Y, v a vacancy, ad an adatom and i an interstitial. The levels missed their lab check, by about 15% of the gap against 12 that were measured on substrates, and ordered those no better than chance. HSE06's type of doping was right in 24 of 26 cases. No formation energy was checked against a measurement."], "members": [{"member": "Cl_S in MoS₂", "note": "HSE06's gap is 2.22 eV.", "HSE06": 1.23, "screened hybrid": 1.23, "r²SCAN+rVV10": 1.12, "rev-vdW-DF2": 1.13}, {"member": "Cl_S in WS₂", "note": "HSE06's gap is 2.36 eV.", "HSE06": 1.24, "screened hybrid": 1.23, "r²SCAN+rVV10": 1.17, "rev-vdW-DF2": 0.96}, {"member": "Cl_Se in WSe₂", "note": "HSE06's gap is 2.08 eV.", "HSE06": 1.06, "screened hybrid": 0.99, "r²SCAN+rVV10": 0.91, "rev-vdW-DF2": 0.72}, {"member": "Cl_Se in MoSe₂", "note": "HSE06's gap is 1.98 eV.", "HSE06": 0.97, "screened hybrid": 1.0, "r²SCAN+rVV10": 0.96, "rev-vdW-DF2": 0.95}, {"member": "Cl_N in h-BN", "note": "HSE06's gap is 5.67 eV.", "HSE06": 2.58, "screened hybrid": 2.83, "r²SCAN+rVV10": 2.18, "rev-vdW-DF2": 2.27}, {"member": "Cl_Se in InSe", "note": "HSE06's gap is 2.27 eV. A carrier spreads over the cell at one of the two charges, so this value depends on the cell's size. In r²SCAN+rVV10 it moves by -0.22 eV from Γ to the zone's boundary. In the screened hybrid the charge 0 is never the lowest (negative U).", "HSE06": 0.81, "screened hybrid": 0.75, "r²SCAN+rVV10": 0.66, "rev-vdW-DF2": 1.01}, {"member": "Cl_S in HfS₂", "note": "No such level was found in or near the gap."}, {"member": "Cl_S in ZrS₂", "note": "No such level was found in or near the gap."}, {"member": "Cl_Se in HfSe₂", "note": "No such level was found in or near the gap."}, {"member": "Cl_Se in ZrSe₂", "note": "No such level was found in or near the gap."}, {"member": "Cl_Se in PtSe₂", "note": "HSE06's gap is 1.98 eV. At the charge -1, r²SCAN+rVV10 has another shape or spin than HSE06, and rev-vdW-DF2 starts from that.", "HSE06": 0.85, "screened hybrid": 0.88, "r²SCAN+rVV10": 0.87, "rev-vdW-DF2": 0.88}, {"member": "Cl_S in PtS₂", "note": "HSE06's gap is 2.69 eV.", "HSE06": 1.05, "screened hybrid": 1.03, "r²SCAN+rVV10": 1.03, "rev-vdW-DF2": 1.04}, {"member": "Cl_S in SnS₂", "note": "HSE06's gap is 2.52 eV. A carrier spreads over the cell at one of the two charges, so this value depends on the cell's size.", "HSE06": 1.32, "screened hybrid": 1.32}, {"member": "Cl_Se in SnSe₂", "note": "No such level was found in or near the gap."}, {"member": "Cl_Se in GaSe", "note": "HSE06's gap is 2.85 eV.", "HSE06": 0.72, "screened hybrid": 0.76, "r²SCAN+rVV10": 0.58, "rev-vdW-DF2": 0.63}, {"member": "Cl_S in GaS", "note": "HSE06's gap is 3.24 eV.", "HSE06": 0.78, "screened hybrid": 0.85, "r²SCAN+rVV10": 0.69, "rev-vdW-DF2": 0.53}, {"member": "Cl_Te in GaTe", "note": "HSE06's gap is 2.17 eV.", "HSE06": 0.63, "screened hybrid": 0.64, "r²SCAN+rVV10": 0.55, "rev-vdW-DF2": 0.51}, {"member": "Cl_N in MoSi₂N₄", "note": "HSE06's gap is 2.28 eV.", "HSE06": 0.68, "screened hybrid": 0.58, "r²SCAN+rVV10": 0.48, "rev-vdW-DF2": 0.51}, {"member": "Cl_N(inner) in MoSi₂N₄", "note": "No such level was found in or near the gap."}, {"member": "Cl_O in SnO", "note": "HSE06's gap is 3.99 eV. At the charge 0 the same atoms were 0.4 eV lower as another defect, in HSE06, which isn't counted. At the charge -1 the same atoms were 0.3 eV lower as another defect, in r²SCAN+rVV10's rough search, which isn't counted.", "HSE06": 0.73, "screened hybrid": 0.77, "r²SCAN+rVV10": 0.79, "rev-vdW-DF2": 0.78}, {"member": "Cl_S in SnS", "note": "HSE06's gap is 2.23 eV. The defect overlaps its images, so this value depends on the cell's size. In r²SCAN+rVV10 it moves by -0.21 eV from Γ to the zone's boundary. In r²SCAN+rVV10, rev-vdW-DF2 and r²SCAN+rVV10 with spin–orbit coupling a carrier spreads over the cell, unlike in HSE06. At the charge 0, r²SCAN+rVV10 has another shape or spin than HSE06, and rev-vdW-DF2 starts from that. In HSE06 the charge 0 is never the lowest (negative U).", "HSE06": 0.71, "screened hybrid": 0.71, "r²SCAN+rVV10": 0.68, "rev-vdW-DF2": 0.9}, {"member": "Cl_Se in SnSe", "note": "HSE06's gap is 1.60 eV. A carrier spreads over the cell at one of the two charges, so this value depends on the cell's size. In r²SCAN+rVV10 it moves by -0.23 eV from Γ to the zone's boundary. At the charge -1 the same atoms were 0.2 eV lower as another defect, in r²SCAN+rVV10's rough search, which isn't counted. In HSE06 the charge 0 is never the lowest (negative U).", "HSE06": 0.28, "screened hybrid": 0.15, "r²SCAN+rVV10": 0.26, "rev-vdW-DF2": 0.38}, {"member": "Cl_S in GeS", "note": "HSE06's gap is 2.46 eV. At the charge 0 the same atoms were 0.1 eV lower as another defect, in HSE06, which isn't counted. At the charge -1 the same atoms were 0.4 eV lower as another defect, in r²SCAN+rVV10's rough search, which isn't counted.", "HSE06": 0.39, "screened hybrid": 0.39, "r²SCAN+rVV10": 0.33, "rev-vdW-DF2": 0.29}, {"member": "Cl_S in MoSSe", "note": "HSE06's gap is 2.10 eV.", "HSE06": 1.1, "screened hybrid": 1.12, "r²SCAN+rVV10": 1.03, "rev-vdW-DF2": 1.03}, {"member": "Cl_Se in MoSSe", "note": "HSE06's gap is 2.10 eV.", "HSE06": 1.06, "screened hybrid": 1.07, "r²SCAN+rVV10": 1.05, "rev-vdW-DF2": 1.04}, {"member": "Cl_S in WSSe", "note": "HSE06's gap is 2.24 eV. At the charge -1, r²SCAN+rVV10 has another shape or spin than HSE06, and rev-vdW-DF2 starts from that.", "HSE06": 1.25, "screened hybrid": 1.23, "r²SCAN+rVV10": 1.13, "rev-vdW-DF2": 0.95}, {"member": "Cl_Se in WSSe", "note": "HSE06's gap is 2.24 eV.", "HSE06": 1.12, "screened hybrid": 1.1, "r²SCAN+rVV10": 1.04, "rev-vdW-DF2": 0.83}, {"member": "Cl_Te in WTe₂", "note": "HSE06's gap is 1.53 eV. The defect overlaps its images, so this value depends on the cell's size. In r²SCAN+rVV10 it moves by -0.21 eV from Γ to the zone's boundary. In r²SCAN+rVV10, rev-vdW-DF2 and r²SCAN+rVV10 with spin–orbit coupling a carrier spreads over the cell, unlike in HSE06.", "HSE06": 0.56, "screened hybrid": 0.5, "r²SCAN+rVV10": 0.47, "rev-vdW-DF2": 0.41}, {"member": "Cl_S in PdS₂", "note": "HSE06's gap is 2.19 eV.", "HSE06": 0.69, "screened hybrid": 0.69, "r²SCAN+rVV10": 0.58, "rev-vdW-DF2": 0.5}, {"member": "Cl_N in ZrNCl", "note": "No such level was found in or near the gap."}, {"member": "Cl_S in TiS₃", "note": "HSE06's gap is 1.09 eV. The defect overlaps its images, so this value depends on the cell's size. In r²SCAN+rVV10 it moves by +0.13 eV from Γ to the zone's boundary. In rev-vdW-DF2 a carrier spreads over the cell, unlike in HSE06. At the charge 0, r²SCAN+rVV10 has another shape or spin than HSE06, and rev-vdW-DF2 starts from that.", "HSE06": 0.23, "screened hybrid": 0.05, "r²SCAN+rVV10": 0.05, "rev-vdW-DF2": 0.11}, {"member": "Cl_S(inner) in TiS₃", "note": "No such level was found in or near the gap."}, {"member": "Cl_O in BiOCl", "note": "HSE06's gap is 3.77 eV. At the charge -1, r²SCAN+rVV10 has another shape or spin than HSE06, and rev-vdW-DF2 starts from that. At the charge 0 the same atoms were 0.1 eV lower as another defect, in r²SCAN+rVV10, which isn't counted.", "HSE06": 1.71, "screened hybrid": 1.81, "r²SCAN+rVV10": 1.65, "rev-vdW-DF2": 1.5}], "agreement": {"margin": 0.1, "all methods": {"on_each_member's_sign": {"agree": 24, "disagree": 0, "too_close_to_tell": 1}, "on_each_pair's_order": {"agree": 209, "disagree": 9, "too_close_to_tell": 82}}, "screened hybrid against HSE06": {"on_each_member's_sign": {"agree": 24, "disagree": 0, "too_close_to_tell": 1}, "on_each_pair's_order": {"agree": 250, "disagree": 0, "too_close_to_tell": 50}, "mean_difference": -0.0028, "mean_absolute_difference_as_percent_of_the_mean_size": 5.3, "mean_absolute_difference_in_changes_between_members_as_percent_of_their_mean_size": 16.5}, "r²SCAN+rVV10 against HSE06": {"on_each_member's_sign": {"agree": 23, "disagree": 0, "too_close_to_tell": 1}, "on_each_pair's_order": {"agree": 216, "disagree": 0, "too_close_to_tell": 60}, "mean_difference": -0.0904, "mean_absolute_difference_as_percent_of_the_mean_size": 10.4, "mean_absolute_difference_in_changes_between_members_as_percent_of_their_mean_size": 18.9}, "rev-vdW-DF2 against HSE06": {"on_each_member's_sign": {"agree": 24, "disagree": 0}, "on_each_pair's_order": {"agree": 191, "disagree": 5, "too_close_to_tell": 80}, "mean_difference": -0.107, "mean_absolute_difference_as_percent_of_the_mean_size": 16.5, "mean_absolute_difference_in_changes_between_members_as_percent_of_their_mean_size": 35.1}}}]}